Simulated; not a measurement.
{"material": "amorphous Zr₀.₆Ti₀.₄O₂ on 4H-SiC", "family": "amorphous insulators on GaN and silicon carbide", "design": {"channel": "4H-SiC", "host": "Zr", "guest": "Ti", "share": 0.4, "nitrogen": 0}, "what": "one periodic stack of amorphous Zr₀.₆Ti₀.₄O₂ and 4H-SiC(0001), with two interfaces", "formula": "Ti12Zr18C120H24O72Si120", "method": "Quenched from the melt with the learned potential PET-MAD, and partly relaxed in r²SCAN with the channel's inner planes held. The barriers use this stack's line-up, HSE06 edges for the channel, and dielectric-dependent PBE0 edges for the vibrating glass. The channel is two mirrored halves, whose backs are capped with hydrogen and face each other across a gap.", "check_against_measurements": {"summary": "Barriers for holes were compared with 18 photoemission values from three groups, mostly of simple oxides on GaN. A change of insulator within one group's values was 0.63 eV off, against 1.03 eV for predicting no change, but among the metal oxides alone it was hardly better than predicting no change. Barriers for electrons failed the same check (1.6 eV off, no better than no change), and oxynitrides, the interface's own dipole and the other properties are unchecked.", "properties": {"barrier for holes": {"bar": "missed, with an error in a change of 0.63 eV, where 0.5 was allowed and predicting no change gives 1.03", "least_change_taken_as_resolved": "0.65 eV"}}, "failed": {"barrier for electrons": "an error in a change of 1.63 eV, against a bar of 0.50 and 1.60 for predicting no change"}}, "known_limit": "Against 12 measured cases on GaN and SiC, ten of this method's conduction edges were within about 0.8 eV, as often high as low. MgO's was about 3 eV too low, and that of an oxide of Al and Ti 1.5 eV too high. So a change in the barrier for electrons between insulators was no better than predicting none.", "caveats": ["By our own rule, a cell is partly crystallised if its cations' strongest Bragg peak is over half a perfect crystal's. Glassy ones have 0.15 to 0.4 of it, and some lie between.", "The hybrid's gaps of these glasses can miss those of real films by about 2 eV either way. Silica's is 9.9 eV against a measured 8.9 (Afanas'ev and Stesmans, 2000), and MgO's barriers on GaN are 2.3 eV for holes and 0.1 for electrons, against a measured 1.2 and 2.8 (Supardan and colleagues, 2019)."], "quench_ps": 13.8, "partly_crystallised": false, "strongest_bragg_peak_of_the_cations": 0.244, "barriers_ev": {"electrons": -0.26, "holes": 2.116}, "r2scan_gap_at_one_k_point_ev": 1.812, "largest_force_left_ev_angstrom": 0.116, "structure_from_learned_potential": {"lattice_angstrom": [[9.228, 5.328, 0.0], [-9.228, 5.328, 0.0], [0.0, 0.0, 43.811]], "sites_fractional": [["Si", 0.0012, 0.5024, 0.6273], ["Si", 0.1615, 0.8345, 0.6256], ["Si", 0.9922, 0.9977, 0.626], ["Si", 0.1607, 0.3316, 0.6259], ["Si", 0.3297, 0.6692, 0.627], ["Si", 0.3239, 0.1619, 0.626], ["Si", 0.4935, 0.4971, 0.626], ["Si", 0.6581, 0.8301, 0.6247], ["Si", 0.4967, 0.0004, 0.6237], ["Si", 0.6623, 0.3303, 0.627], ["Si", 0.8274, 0.6666, 0.6258], ["Si", 0.829, 0.1678, 0.6247], ["C", 0.1647, 0.6694, 0.6118], ["C", 0.3283, 0.9997, 0.611], ["C", 0.1599, 0.1646, 0.6114], ["C", 0.3278, 0.5003, 0.6122], ["C", 0.4945, 0.8317, 0.6104], ["C", 0.4942, 0.3296, 0.6123], ["C", 0.6601, 0.6638, 0.611], ["C", 0.8275, 0.998, 0.6114], ["C", 0.6636, 0.1674, 0.6105], ["C", 0.8307, 0.4992, 0.6131], ["C", 0.9951, 0.8332, 0.6112], ["C", 0.9975, 0.3348, 0.6112], ["Si", 0.1665, 0.6672, 0.5685], ["Si", 0.3322, 0.0, 0.568], ["Si", 0.1655, 0.1663, 0.5682], ["Si", 0.3322, 0.5003, 0.5686], ["Si", 0.4988, 0.8325, 0.5678], ["Si", 0.499, 0.3324, 0.5687], ["Si", 0.6653, 0.6659, 0.5681], ["Si", 0.8325, 0.9995, 0.5682], ["Si", 0.6664, 0.1673, 0.5679], ["Si", 0.833, 0.4996, 0.569], ["Si", 0.9992, 0.8334, 0.5682], ["Si", 0.9999, 0.334, 0.5683], ["C", 0.1667, 0.5, 0.5538], ["C", 0.3333, 0.8333, 0.5538], ["C", 0.1667, 1.0, 0.5538], ["C", 0.3333, 0.3333, 0.5538], ["C", 0.5, 0.6667, 0.5538], ["C", 0.5, 0.1667, 0.5538], ["C", 0.6667, 0.5, 0.5538], ["C", 0.8333, 0.8333, 0.5538], ["C", 0.6667, 1.0, 0.5538], ["C", 0.8333, 0.3333, 0.5538], ["C", 0.0, 0.6667, 0.5538], ["C", 0.0, 0.1667, 0.5538], ["Si", 0.1667, 0.5, 0.5106], ["Si", 0.3333, 0.8333, 0.5106], ["Si", 0.1667, 1.0, 0.5106], ["Si", 0.3333, 0.3333, 0.5106], ["Si", 0.5, 0.6667, 0.5106], ["Si", 0.5, 0.1667, 0.5106], ["Si", 0.6667, 0.5, 0.5106], ["Si", 0.8333, 0.8333, 0.5106], ["Si", 0.6667, 1.0, 0.5106], ["Si", 0.8333, 0.3333, 0.5106], ["Si", 0.0, 0.6667, 0.5106], ["Si", 0.0, 0.1667, 0.5106], ["C", 0.1667, 0.6667, 0.4962], ["C", 0.3333, 0.0, 0.4962], ["C", 0.1667, 0.1667, 0.4962], ["C", 0.3333, 0.5, 0.4962], ["C", 0.5, 0.8333, 0.4962], ["C", 0.5, 0.3333, 0.4962], ["C", 0.6667, 0.6667, 0.4962], ["C", 0.8333, 0.0, 0.4962], ["C", 0.6667, 0.1667, 0.4962], ["C", 0.8333, 0.5, 0.4962], ["C", 0.0, 0.8333, 0.4962], ["C", 0.0, 0.3333, 0.4962], ["Si", 0.1667, 0.6667, 0.4531], ["Si", 0.3333, 0.0, 0.4531], ["Si", 0.1667, 0.1667, 0.4531], ["Si", 0.3333, 0.5, 0.4531], ["Si", 0.5, 0.8333, 0.4531], ["Si", 0.5, 0.3333, 0.4531], ["Si", 0.6667, 0.6667, 0.4531], ["Si", 0.8333, 0.0, 0.4531], ["Si", 0.6667, 0.1667, 0.4531], ["Si", 0.8333, 0.5, 0.4531], ["Si", 0.0, 0.8333, 0.4531], ["Si", 0.0, 0.3333, 0.4531], ["C", 1.0, 0.5, 0.4389], ["C", 0.1667, 0.8333, 0.4389], ["C", 0.0, 0.0, 0.4389], ["C", 0.1667, 0.3333, 0.4389], ["C", 0.3333, 0.6667, 0.4389], ["C", 0.3333, 0.1667, 0.4389], ["C", 0.5, 0.5, 0.4389], ["C", 0.6667, 0.8333, 0.4389], ["C", 0.5, 1.0, 0.4389], ["C", 0.6667, 0.3333, 0.4389], ["C", 0.8333, 0.6667, 0.4389], ["C", 0.8333, 0.1667, 0.4389], ["Si", 1.0, 0.5, 0.3956], ["Si", 0.1667, 0.8333, 0.3956], ["Si", 0.0, 0.0, 0.3956], ["Si", 0.1667, 0.3333, 0.3956], ["Si", 0.3333, 0.6667, 0.3956], ["Si", 0.3333, 0.1667, 0.3956], ["Si", 0.5, 0.5, 0.3956], ["Si", 0.6667, 0.8333, 0.3956], ["Si", 0.5, 1.0, 0.3956], ["Si", 0.6667, 0.3333, 0.3956], ["Si", 0.8333, 0.6667, 0.3956], ["Si", 0.8333, 0.1667, 0.3956], ["C", 0.1667, 0.6667, 0.3812], ["C", 0.3333, 0.0, 0.3812], ["C", 0.1667, 0.1667, 0.3812], ["C", 0.3333, 0.5, 0.3812], ["C", 0.5, 0.8333, 0.3812], ["C", 0.5, 0.3333, 0.3812], ["C", 0.6667, 0.6667, 0.3812], ["C", 0.8333, 0.0, 0.3812], ["C", 0.6667, 0.1667, 0.3812], ["C", 0.8333, 0.5, 0.3812], ["C", 0.0, 0.8333, 0.3812], ["C", 0.0, 0.3333, 0.3812], ["H", 0.1667, 0.6667, 0.3568], ["H", 0.3333, 0.0, 0.3568], ["H", 0.1667, 0.1667, 0.3568], ["H", 0.3333, 0.5, 0.3568], ["H", 0.5, 0.8333, 0.3568], ["H", 0.5, 0.3333, 0.3568], ["H", 0.6667, 0.6667, 0.3568], ["H", 0.8333, 0.0, 0.3568], ["H", 0.6667, 0.1667, 0.3568], ["H", 0.8333, 0.5, 0.3568], ["H", 0.0, 0.8333, 0.3568], ["H", 0.0, 0.3333, 0.3568], ["Si", 0.0037, 0.5058, 0.9998], ["Si", 0.1669, 0.8355, 0.9997], ["Si", 0.9983, 0.0024, 0.0018], ["Si", 0.1689, 0.3315, 0.9983], ["Si", 0.337, 0.6695, 0.9989], ["Si", 0.3361, 0.171, 0.0027], ["Si", 0.502, 0.5028, 0.9997], ["Si", 0.67, 0.8386, 0.9996], ["Si", 0.5017, 0.003, 0.0002], ["Si", 0.6684, 0.3374, 0.0004], ["Si", 0.8377, 0.674, 0.9985], ["Si", 0.8361, 0.1759, 0.9988], ["C", 0.1705, 0.6706, 0.0137], ["C", 0.3343, 0.0015, 0.0144], ["C", 0.1673, 0.1673, 0.0152], ["C", 0.3338, 0.5007, 0.0135], ["C", 0.5024, 0.8365, 0.0138], ["C", 0.5032, 0.3379, 0.0149], ["C", 0.6696, 0.6707, 0.0136], ["C", 0.833, 0.006, 0.0141], ["C", 0.6678, 0.1703, 0.0144], ["C", 0.8351, 0.5049, 0.0136], ["C", 0.0013, 0.8365, 0.0147], ["C", 0.0045, 0.3379, 0.0134], ["Si", 0.1675, 0.6671, 0.0571], ["Si", 0.3332, 0.9997, 0.0576], ["Si", 0.1666, 0.1669, 0.0579], ["Si", 0.333, 0.5, 0.0569], ["Si", 0.5005, 0.8337, 0.0571], ["Si", 0.5009, 0.3345, 0.0578], ["Si", 0.6674, 0.6674, 0.057], ["Si", 0.8328, 0.0012, 0.0573], ["Si", 0.6671, 0.1672, 0.0574], ["Si", 0.8335, 0.501, 0.0571], ["Si", 0.0001, 0.8334, 0.0576], ["Si", 0.0011, 0.3342, 0.0569], ["C", 0.1667, 0.5, 0.0717], ["C", 0.3333, 0.8333, 0.0717], ["C", 0.1667, 1.0, 0.0717], ["C", 0.3333, 0.3333, 0.0717], ["C", 0.5, 0.6667, 0.0717], ["C", 0.5, 0.1667, 0.0717], ["C", 0.6667, 0.5, 0.0717], ["C", 0.8333, 0.8333, 0.0717], ["C", 0.6667, 1.0, 0.0717], ["C", 0.8333, 0.3333, 0.0717], ["C", 0.0, 0.6667, 0.0717], ["C", 0.0, 0.1667, 0.0717], ["Si", 0.1667, 0.5, 0.1149], ["Si", 0.3333, 0.8333, 0.1149], ["Si", 0.1667, 1.0, 0.1149], ["Si", 0.3333, 0.3333, 0.1149], ["Si", 0.5, 0.6667, 0.1149], ["Si", 0.5, 0.1667, 0.1149], ["Si", 0.6667, 0.5, 0.1149], ["Si", 0.8333, 0.8333, 0.1149], ["Si", 0.6667, 1.0, 0.1149], ["Si", 0.8333, 0.3333, 0.1149], ["Si", 0.0, 0.6667, 0.1149], ["Si", 0.0, 0.1667, 0.1149], ["C", 0.1667, 0.6667, 0.1293], ["C", 0.3333, 0.0, 0.1293], ["C", 0.1667, 0.1667, 0.1293], ["C", 0.3333, 0.5, 0.1293], ["C", 0.5, 0.8333, 0.1293], ["C", 0.5, 0.3333, 0.1293], ["C", 0.6667, 0.6667, 0.1293], ["C", 0.8333, 0.0, 0.1293], ["C", 0.6667, 0.1667, 0.1293], ["C", 0.8333, 0.5, 0.1293], ["C", 0.0, 0.8333, 0.1293], ["C", 0.0, 0.3333, 0.1293], ["Si", 0.1667, 0.6667, 0.1724], ["Si", 0.3333, 0.0, 0.1724], ["Si", 0.1667, 0.1667, 0.1724], ["Si", 0.3333, 0.5, 0.1724], ["Si", 0.5, 0.8333, 0.1724], ["Si", 0.5, 0.3333, 0.1724], ["Si", 0.6667, 0.6667, 0.1724], ["Si", 0.8333, 0.0, 0.1724], ["Si", 0.6667, 0.1667, 0.1724], ["Si", 0.8333, 0.5, 0.1724], ["Si", 0.0, 0.8333, 0.1724], ["Si", 0.0, 0.3333, 0.1724], ["C", 1.0, 0.5, 0.1867], ["C", 0.1667, 0.8333, 0.1867], ["C", 0.0, 0.0, 0.1867], ["C", 0.1667, 0.3333, 0.1867], ["C", 0.3333, 0.6667, 0.1867], ["C", 0.3333, 0.1667, 0.1867], ["C", 0.5, 0.5, 0.1867], ["C", 0.6667, 0.8333, 0.1867], ["C", 0.5, 1.0, 0.1867], ["C", 0.6667, 0.3333, 0.1867], ["C", 0.8333, 0.6667, 0.1867], ["C", 0.8333, 0.1667, 0.1867], ["Si", 1.0, 0.5, 0.2299], ["Si", 0.1667, 0.8333, 0.2299], ["Si", 0.0, 0.0, 0.2299], ["Si", 0.1667, 0.3333, 0.2299], ["Si", 0.3333, 0.6667, 0.2299], ["Si", 0.3333, 0.1667, 0.2299], ["Si", 0.5, 0.5, 0.2299], ["Si", 0.6667, 0.8333, 0.2299], ["Si", 0.5, 1.0, 0.2299], ["Si", 0.6667, 0.3333, 0.2299], ["Si", 0.8333, 0.6667, 0.2299], ["Si", 0.8333, 0.1667, 0.2299], ["C", 0.1667, 0.6667, 0.2443], ["C", 0.3333, 0.0, 0.2443], ["C", 0.1667, 0.1667, 0.2443], ["C", 0.3333, 0.5, 0.2443], ["C", 0.5, 0.8333, 0.2443], ["C", 0.5, 0.3333, 0.2443], ["C", 0.6667, 0.6667, 0.2443], ["C", 0.8333, 0.0, 0.2443], ["C", 0.6667, 0.1667, 0.2443], ["C", 0.8333, 0.5, 0.2443], ["C", 0.0, 0.8333, 0.2443], ["C", 0.0, 0.3333, 0.2443], ["H", 0.1667, 0.6667, 0.2687], ["H", 0.3333, 0.0, 0.2687], ["H", 0.1667, 0.1667, 0.2687], ["H", 0.3333, 0.5, 0.2687], ["H", 0.5, 0.8333, 0.2687], ["H", 0.5, 0.3333, 0.2687], ["H", 0.6667, 0.6667, 0.2687], ["H", 0.8333, 0.0, 0.2687], ["H", 0.6667, 0.1667, 0.2687], ["H", 0.8333, 0.5, 0.2687], ["H", 0.0, 0.8333, 0.2687], ["H", 0.0, 0.3333, 0.2687], ["O", 0.8377, 0.2031, 0.962], ["O", 0.5051, 0.507, 0.9623], ["O", 0.1467, 0.198, 0.7856], ["O", 0.5756, 0.7541, 0.7233], ["Zr", 0.963, 0.1778, 0.6948], ["O", 0.6832, 0.7478, 0.9085], ["O", 0.8808, 0.0554, 0.9091], ["Zr", 0.8931, 0.6533, 0.7452], ["O", 0.8921, 0.0143, 0.7651], ["O", 0.0278, 0.3564, 0.7163], ["Zr", 0.1649, 0.1345, 0.9368], ["O", 0.4956, 0.9975, 0.6603], ["O", 0.7431, 0.3416, 0.7325], ["O", 0.1579, 0.3211, 0.6638], ["O", 0.9779, 0.672, 0.8327], ["O", 0.534, 0.3866, 0.8853], ["O", 0.4519, 0.1032, 0.8609], ["Ti", 0.7108, 0.3024, 0.7726], ["O", 0.0057, 0.8903, 0.9156], ["O", 0.1321, 0.9761, 0.8399], ["O", 0.8971, 0.5562, 0.9114], ["Zr", 0.2455, 0.9558, 0.8731], ["O", 0.0331, 0.6222, 0.7252], ["O", 0.1488, 0.532, 0.8419], ["O", 0.1368, 0.1532, 0.7135], ["O", 0.8329, 0.2474, 0.7888], ["O", 0.6563, 0.3172, 0.6642], ["O", 0.1447, 0.7558, 0.8959], ["O", 0.6626, 0.2359, 0.9057], ["O", 0.2353, 0.9843, 0.7256], ["Ti", 0.1336, 0.854, 0.8101], ["O", 0.7994, 0.5066, 0.7834], ["O", 0.333, 0.6824, 0.6649], ["O", 0.3458, 0.368, 0.8332], ["O", 0.1561, 0.8522, 0.6634], ["Ti", 0.456, 0.5799, 0.7522], ["O", 0.5169, 0.1783, 0.7742], ["O", 0.3415, 0.5989, 0.778], ["O", 0.8197, 0.6818, 0.6623], ["Zr", 0.4951, 0.8629, 0.6922], ["Zr", 0.0233, 0.5682, 0.8707], ["O", 0.1725, 0.2319, 0.8979], ["Zr", 0.7678, 0.7795, 0.6943], ["O", 0.1554, 0.8299, 0.9623], ["O", 0.3877, 0.5566, 0.8972], ["O", 0.2427, 0.7886, 0.7841], ["O", 0.6423, 0.8217, 0.6623], ["O", 0.5303, 0.0545, 0.7164], ["Ti", 0.5993, 0.2841, 0.866], ["O", 0.9891, 0.3769, 0.8975], ["O", 0.6909, 0.636, 0.8386], ["O", 0.9958, 0.5147, 0.9626], ["Ti", 0.0129, 0.7323, 0.9327], ["O", 0.5894, 0.3492, 0.8238], ["O", 0.9964, 0.2126, 0.8459], ["O", 0.9887, 0.0048, 0.9644], ["O", 0.9926, 0.8187, 0.7783], ["Zr", 0.0906, 0.0252, 0.755], ["O", 0.6746, 0.837, 0.9618], ["Zr", 0.945, 0.1546, 0.8029], ["O", 0.8359, 0.1746, 0.6615], ["O", 0.478, 0.4824, 0.663], ["Ti", 0.8294, 0.8861, 0.9294], ["O", 0.3271, 0.497, 0.7188], ["O", 0.7892, 0.9609, 0.8221], ["O", 0.1709, 0.3034, 0.9616], ["Ti", 0.6657, 0.7768, 0.8179], ["Ti", 0.6002, 0.2449, 0.7029], ["O", 0.663, 0.3308, 0.9623], ["Zr", 0.8532, 0.361, 0.9332], ["O", 0.2953, 0.1468, 0.664], ["Ti", 0.0052, 0.2165, 0.8859], ["Zr", 0.4942, 0.648, 0.9352], ["Zr", 0.4727, 0.5127, 0.8622], ["Ti", 0.1463, 0.9807, 0.6889], ["O", 0.0285, 0.5153, 0.6638], ["O", 0.8087, 0.4245, 0.8553], ["O", 0.4661, 0.2876, 0.7135], ["Zr", 0.379, 0.2657, 0.7982], ["O", 0.7182, 0.6164, 0.7233], ["O", 0.3562, 0.6751, 0.9619], ["O", 0.8562, 0.6967, 0.961], ["O", 0.3069, 0.0747, 0.9135], ["O", 0.4567, 0.4217, 0.7688], ["Ti", 0.6955, 0.9088, 0.7518], ["Zr", 0.497, 0.1594, 0.9364], ["O", 0.2553, 0.0336, 0.7843], ["O", 0.328, 0.7791, 0.721], ["Zr", 0.2978, 0.6783, 0.816], ["O", 0.5672, 0.9459, 0.768], ["O", 0.4863, 0.7068, 0.8362], ["Zr", 0.3802, 0.9568, 0.7537], ["O", 0.9649, 0.8615, 0.7179], ["O", 0.6458, 0.7364, 0.7772], ["O", 0.9861, 0.9946, 0.6644], ["Ti", 0.7816, 0.5325, 0.8251], ["O", 0.3452, 0.1812, 0.9649], ["Zr", 0.3346, 0.3433, 0.6931], ["O", 0.2643, 0.8301, 0.8398], ["O", 0.4988, 0.0131, 0.9625], ["O", 0.7805, 0.9908, 0.712], ["Zr", 0.1528, 0.5627, 0.7017]]}, "structure_after_r2scan": {"lattice_angstrom": [[9.228, 5.328, 0.0], [-9.228, 5.328, 0.0], [0.0, 0.0, 43.811]], "sites_fractional": [["Si", 0.0017, 0.4991, 0.6272], ["Si", 0.1628, 0.8312, 0.6252], ["Si", 0.9943, 0.995, 0.6258], ["Si", 0.163, 0.3288, 0.6261], ["Si", 0.3298, 0.6655, 0.6263], ["Si", 0.325, 0.1587, 0.6255], ["Si", 0.4951, 0.494, 0.6259], ["Si", 0.6602, 0.8279, 0.6251], ["Si", 0.4996, 0.0006, 0.6249], ["Si", 0.6643, 0.3287, 0.626], ["Si", 0.8288, 0.6641, 0.6255], ["Si", 0.8309, 0.1652, 0.6252], ["C", 0.1649, 0.6661, 0.6117], ["C", 0.3307, 0.997, 0.6113], ["C", 0.1614, 0.1624, 0.6113], ["C", 0.3295, 0.4978, 0.6122], ["C", 0.4962, 0.8312, 0.6113], ["C", 0.4954, 0.3273, 0.612], ["C", 0.6613, 0.6618, 0.6112], ["C", 0.829, 0.9958, 0.6117], ["C", 0.6656, 0.1651, 0.6107], ["C", 0.8323, 0.4977, 0.6128], ["C", 0.9966, 0.8308, 0.6112], ["C", 0.9988, 0.3319, 0.6116], ["Si", 0.1664, 0.6666, 0.5684], ["Si", 0.3329, 0.9996, 0.5681], ["Si", 0.1655, 0.1658, 0.5682], ["Si", 0.3324, 0.4997, 0.5686], ["Si", 0.4991, 0.8328, 0.5681], ["Si", 0.499, 0.3319, 0.5685], ["Si", 0.6654, 0.6655, 0.5682], ["Si", 0.8327, 0.9991, 0.5683], ["Si", 0.6667, 0.1665, 0.568], ["Si", 0.8334, 0.4994, 0.5688], ["Si", 0.9994, 0.833, 0.5681], ["Si", 0.0, 0.3334, 0.5684], ["C", 0.1667, 0.5, 0.5538], ["C", 0.3333, 0.8333, 0.5538], ["C", 0.1667, 1.0, 0.5538], ["C", 0.3333, 0.3333, 0.5538], ["C", 0.5, 0.6667, 0.5538], ["C", 0.5, 0.1667, 0.5538], ["C", 0.6667, 0.5, 0.5538], ["C", 0.8333, 0.8333, 0.5538], ["C", 0.6667, 1.0, 0.5538], ["C", 0.8333, 0.3333, 0.5538], ["C", 0.0, 0.6667, 0.5538], ["C", 0.0, 0.1667, 0.5538], ["Si", 0.1667, 0.5, 0.5106], ["Si", 0.3333, 0.8333, 0.5106], ["Si", 0.1667, 1.0, 0.5106], ["Si", 0.3333, 0.3333, 0.5106], ["Si", 0.5, 0.6667, 0.5106], ["Si", 0.5, 0.1667, 0.5106], ["Si", 0.6667, 0.5, 0.5106], ["Si", 0.8333, 0.8333, 0.5106], ["Si", 0.6667, 1.0, 0.5106], ["Si", 0.8333, 0.3333, 0.5106], ["Si", 0.0, 0.6667, 0.5106], ["Si", 0.0, 0.1667, 0.5106], ["C", 0.1667, 0.6667, 0.4962], ["C", 0.3333, 0.0, 0.4962], ["C", 0.1667, 0.1667, 0.4962], ["C", 0.3333, 0.5, 0.4962], ["C", 0.5, 0.8333, 0.4962], ["C", 0.5, 0.3333, 0.4962], ["C", 0.6667, 0.6667, 0.4962], ["C", 0.8333, 0.0, 0.4962], ["C", 0.6667, 0.1667, 0.4962], ["C", 0.8333, 0.5, 0.4962], ["C", 0.0, 0.8333, 0.4962], ["C", 0.0, 0.3333, 0.4962], ["Si", 0.1667, 0.6667, 0.4531], ["Si", 0.3333, 0.0, 0.4531], ["Si", 0.1667, 0.1667, 0.4531], ["Si", 0.3333, 0.5, 0.4531], ["Si", 0.5, 0.8333, 0.4531], ["Si", 0.5, 0.3333, 0.4531], ["Si", 0.6667, 0.6667, 0.4531], ["Si", 0.8333, 0.0, 0.4531], ["Si", 0.6667, 0.1667, 0.4531], ["Si", 0.8333, 0.5, 0.4531], ["Si", 0.0, 0.8333, 0.4531], ["Si", 0.0, 0.3333, 0.4531], ["C", 1.0, 0.5, 0.4389], ["C", 0.1667, 0.8333, 0.4389], ["C", 0.0, 0.0, 0.4389], ["C", 0.1667, 0.3333, 0.4389], ["C", 0.3333, 0.6667, 0.4389], ["C", 0.3333, 0.1667, 0.4389], ["C", 0.5, 0.5, 0.4389], ["C", 0.6667, 0.8333, 0.4389], ["C", 0.5, 1.0, 0.4389], ["C", 0.6667, 0.3333, 0.4389], ["C", 0.8333, 0.6667, 0.4389], ["C", 0.8333, 0.1667, 0.4389], ["Si", 1.0, 0.5, 0.3956], ["Si", 0.1667, 0.8333, 0.3956], ["Si", 0.0, 0.0, 0.3956], ["Si", 0.1667, 0.3333, 0.3956], ["Si", 0.3333, 0.6667, 0.3956], ["Si", 0.3333, 0.1667, 0.3956], ["Si", 0.5, 0.5, 0.3956], ["Si", 0.6667, 0.8333, 0.3956], ["Si", 0.5, 1.0, 0.3956], ["Si", 0.6667, 0.3333, 0.3956], ["Si", 0.8333, 0.6667, 0.3956], ["Si", 0.8333, 0.1667, 0.3956], ["C", 0.1667, 0.6667, 0.3812], ["C", 0.3333, 0.0, 0.3812], ["C", 0.1667, 0.1667, 0.3812], ["C", 0.3333, 0.5, 0.3812], ["C", 0.5, 0.8333, 0.3812], ["C", 0.5, 0.3333, 0.3812], ["C", 0.6667, 0.6667, 0.3812], ["C", 0.8333, 0.0, 0.3812], ["C", 0.6667, 0.1667, 0.3812], ["C", 0.8333, 0.5, 0.3812], ["C", 0.0, 0.8333, 0.3812], ["C", 0.0, 0.3333, 0.3812], ["H", 0.1667, 0.6667, 0.3568], ["H", 0.3333, 0.0, 0.3568], ["H", 0.1667, 0.1667, 0.3568], ["H", 0.3333, 0.5, 0.3568], ["H", 0.5, 0.8333, 0.3568], ["H", 0.5, 0.3333, 0.3568], ["H", 0.6667, 0.6667, 0.3568], ["H", 0.8333, 0.0, 0.3568], ["H", 0.6667, 0.1667, 0.3568], ["H", 0.8333, 0.5, 0.3568], ["H", 0.0, 0.8333, 0.3568], ["H", 0.0, 0.3333, 0.3568], ["Si", 0.0034, 0.5047, 0.9995], ["Si", 0.1677, 0.8332, 0.9998], ["Si", 0.0025, 0.0012, 0.0017], ["Si", 0.1694, 0.3319, 0.9989], ["Si", 0.3384, 0.6689, 0.9987], ["Si", 0.3362, 0.1705, 0.0023], ["Si", 0.503, 0.5023, 0.9998], ["Si", 0.6722, 0.8376, 0.9996], ["Si", 0.5015, 0.0025, 0.9998], ["Si", 0.6685, 0.3353, 1.0], ["Si", 0.8379, 0.6732, 0.9984], ["Si", 0.8369, 0.173, 0.9991], ["C", 0.1711, 0.6684, 0.0136], ["C", 0.3344, 0.001, 0.0141], ["C", 0.1686, 0.1677, 0.0152], ["C", 0.3351, 0.5005, 0.0135], ["C", 0.5039, 0.8367, 0.0134], ["C", 0.5039, 0.3369, 0.0146], ["C", 0.6703, 0.6697, 0.0137], ["C", 0.8361, 0.0048, 0.0138], ["C", 0.6685, 0.1688, 0.0141], ["C", 0.835, 0.5037, 0.0131], ["C", 0.0024, 0.8345, 0.0147], ["C", 0.0045, 0.3375, 0.0134], ["Si", 0.1676, 0.6665, 0.057], ["Si", 0.3331, 0.9996, 0.0574], ["Si", 0.1668, 0.1668, 0.0579], ["Si", 0.3331, 0.4999, 0.0569], ["Si", 0.5008, 0.8339, 0.057], ["Si", 0.501, 0.3343, 0.0576], ["Si", 0.6675, 0.6671, 0.057], ["Si", 0.8333, 0.0009, 0.0572], ["Si", 0.667, 0.1669, 0.0572], ["Si", 0.8333, 0.5008, 0.0569], ["Si", 0.0002, 0.833, 0.0575], ["Si", 0.0011, 0.3343, 0.0569], ["C", 0.1667, 0.5, 0.0717], ["C", 0.3333, 0.8333, 0.0717], ["C", 0.1667, 1.0, 0.0717], ["C", 0.3333, 0.3333, 0.0717], ["C", 0.5, 0.6667, 0.0717], ["C", 0.5, 0.1667, 0.0717], ["C", 0.6667, 0.5, 0.0717], ["C", 0.8333, 0.8333, 0.0717], ["C", 0.6667, 1.0, 0.0717], ["C", 0.8333, 0.3333, 0.0717], ["C", 0.0, 0.6667, 0.0717], ["C", 0.0, 0.1667, 0.0717], ["Si", 0.1667, 0.5, 0.1149], ["Si", 0.3333, 0.8333, 0.1149], ["Si", 0.1667, 1.0, 0.1149], ["Si", 0.3333, 0.3333, 0.1149], ["Si", 0.5, 0.6667, 0.1149], ["Si", 0.5, 0.1667, 0.1149], ["Si", 0.6667, 0.5, 0.1149], ["Si", 0.8333, 0.8333, 0.1149], ["Si", 0.6667, 1.0, 0.1149], ["Si", 0.8333, 0.3333, 0.1149], ["Si", 0.0, 0.6667, 0.1149], ["Si", 0.0, 0.1667, 0.1149], ["C", 0.1667, 0.6667, 0.1293], ["C", 0.3333, 0.0, 0.1293], ["C", 0.1667, 0.1667, 0.1293], ["C", 0.3333, 0.5, 0.1293], ["C", 0.5, 0.8333, 0.1293], ["C", 0.5, 0.3333, 0.1293], ["C", 0.6667, 0.6667, 0.1293], ["C", 0.8333, 0.0, 0.1293], ["C", 0.6667, 0.1667, 0.1293], ["C", 0.8333, 0.5, 0.1293], ["C", 0.0, 0.8333, 0.1293], ["C", 0.0, 0.3333, 0.1293], ["Si", 0.1667, 0.6667, 0.1724], ["Si", 0.3333, 0.0, 0.1724], ["Si", 0.1667, 0.1667, 0.1724], ["Si", 0.3333, 0.5, 0.1724], ["Si", 0.5, 0.8333, 0.1724], ["Si", 0.5, 0.3333, 0.1724], ["Si", 0.6667, 0.6667, 0.1724], ["Si", 0.8333, 0.0, 0.1724], ["Si", 0.6667, 0.1667, 0.1724], ["Si", 0.8333, 0.5, 0.1724], ["Si", 0.0, 0.8333, 0.1724], ["Si", 0.0, 0.3333, 0.1724], ["C", 1.0, 0.5, 0.1867], ["C", 0.1667, 0.8333, 0.1867], ["C", 0.0, 0.0, 0.1867], ["C", 0.1667, 0.3333, 0.1867], ["C", 0.3333, 0.6667, 0.1867], ["C", 0.3333, 0.1667, 0.1867], ["C", 0.5, 0.5, 0.1867], ["C", 0.6667, 0.8333, 0.1867], ["C", 0.5, 1.0, 0.1867], ["C", 0.6667, 0.3333, 0.1867], ["C", 0.8333, 0.6667, 0.1867], ["C", 0.8333, 0.1667, 0.1867], ["Si", 1.0, 0.5, 0.2299], ["Si", 0.1667, 0.8333, 0.2299], ["Si", 0.0, 0.0, 0.2299], ["Si", 0.1667, 0.3333, 0.2299], ["Si", 0.3333, 0.6667, 0.2299], ["Si", 0.3333, 0.1667, 0.2299], ["Si", 0.5, 0.5, 0.2299], ["Si", 0.6667, 0.8333, 0.2299], ["Si", 0.5, 1.0, 0.2299], ["Si", 0.6667, 0.3333, 0.2299], ["Si", 0.8333, 0.6667, 0.2299], ["Si", 0.8333, 0.1667, 0.2299], ["C", 0.1667, 0.6667, 0.2443], ["C", 0.3333, 0.0, 0.2443], ["C", 0.1667, 0.1667, 0.2443], ["C", 0.3333, 0.5, 0.2443], ["C", 0.5, 0.8333, 0.2443], ["C", 0.5, 0.3333, 0.2443], ["C", 0.6667, 0.6667, 0.2443], ["C", 0.8333, 0.0, 0.2443], ["C", 0.6667, 0.1667, 0.2443], ["C", 0.8333, 0.5, 0.2443], ["C", 0.0, 0.8333, 0.2443], ["C", 0.0, 0.3333, 0.2443], ["H", 0.1667, 0.6667, 0.2687], ["H", 0.3333, 0.0, 0.2687], ["H", 0.1667, 0.1667, 0.2687], ["H", 0.3333, 0.5, 0.2687], ["H", 0.5, 0.8333, 0.2687], ["H", 0.5, 0.3333, 0.2687], ["H", 0.6667, 0.6667, 0.2687], ["H", 0.8333, 0.0, 0.2687], ["H", 0.6667, 0.1667, 0.2687], ["H", 0.8333, 0.5, 0.2687], ["H", 0.0, 0.8333, 0.2687], ["H", 0.0, 0.3333, 0.2687], ["O", 0.8396, 0.1948, 0.9621], ["O", 0.508, 0.5078, 0.9622], ["O", 0.1495, 0.1774, 0.7852], ["O", 0.5782, 0.7479, 0.7233], ["Zr", 0.9685, 0.1667, 0.6945], ["O", 0.6956, 0.749, 0.909], ["O", 0.9382, 0.0588, 0.9122], ["Zr", 0.8924, 0.6385, 0.7456], ["O", 0.8948, 0.9873, 0.7663], ["O", 0.037, 0.3448, 0.7168], ["Zr", 0.1651, 0.1484, 0.9358], ["O", 0.5048, 0.0058, 0.6623], ["O", 0.7406, 0.3039, 0.7278], ["O", 0.1644, 0.3168, 0.6641], ["O", 0.9709, 0.6439, 0.832], ["O", 0.5285, 0.3568, 0.8864], ["O", 0.4479, 0.073, 0.8643], ["Ti", 0.7145, 0.2767, 0.7681], ["O", 0.0005, 0.849, 0.9133], ["O", 0.1315, 0.9522, 0.8416], ["O", 0.8919, 0.5361, 0.9102], ["Zr", 0.237, 0.9296, 0.8762], ["O", 0.028, 0.6011, 0.7259], ["O", 0.1476, 0.509, 0.842], ["O", 0.1432, 0.14, 0.7137], ["O", 0.8337, 0.2195, 0.7856], ["O", 0.6607, 0.3155, 0.6631], ["O", 0.1489, 0.7279, 0.8977], ["O", 0.6624, 0.2174, 0.9065], ["O", 0.2402, 0.969, 0.7257], ["Ti", 0.1367, 0.8332, 0.8115], ["O", 0.794, 0.4761, 0.7817], ["O", 0.3317, 0.6757, 0.6644], ["O", 0.3485, 0.3533, 0.8324], ["O", 0.1593, 0.8449, 0.6632], ["Ti", 0.46, 0.564, 0.7525], ["O", 0.5212, 0.1616, 0.7733], ["O", 0.3439, 0.5791, 0.7784], ["O", 0.8216, 0.6763, 0.6623], ["Zr", 0.4895, 0.8452, 0.6919], ["Zr", 0.0209, 0.5467, 0.8705], ["O", 0.1998, 0.2603, 0.8965], ["Zr", 0.7717, 0.7718, 0.6945], ["O", 0.156, 0.8198, 0.9625], ["O", 0.4046, 0.5584, 0.897], ["O", 0.2466, 0.7693, 0.7854], ["O", 0.6458, 0.8178, 0.6629], ["O", 0.5311, 0.0253, 0.7181], ["Ti", 0.5958, 0.2554, 0.8666], ["O", 0.985, 0.359, 0.8973], ["O", 0.687, 0.6058, 0.8382], ["O", 0.9927, 0.5128, 0.9619], ["Ti", 0.0162, 0.7054, 0.9337], ["O", 0.582, 0.321, 0.8253], ["O", 0.9978, 0.1895, 0.8453], ["O", 0.0032, 0.999, 0.9642], ["O", 0.9984, 0.7992, 0.7783], ["Zr", 0.0954, 0.006, 0.7552], ["O", 0.6819, 0.8339, 0.9618], ["Zr", 0.9472, 0.1329, 0.8025], ["O", 0.8379, 0.1674, 0.6623], ["O", 0.4812, 0.4754, 0.6631], ["Ti", 0.8462, 0.8642, 0.9313], ["O", 0.3377, 0.4849, 0.7188], ["O", 0.7913, 0.9374, 0.8225], ["O", 0.1699, 0.3074, 0.9618], ["Ti", 0.6679, 0.7538, 0.8184], ["Ti", 0.595, 0.2098, 0.6983], ["O", 0.6623, 0.3255, 0.9617], ["Zr", 0.8485, 0.3456, 0.9331], ["O", 0.2968, 0.139, 0.6635], ["Ti", 0.0213, 0.2123, 0.885], ["Zr", 0.5022, 0.6525, 0.9357], ["Zr", 0.4726, 0.4881, 0.8635], ["Ti", 0.1491, 0.971, 0.6892], ["O", 0.0278, 0.5078, 0.6639], ["O", 0.8059, 0.3957, 0.8544], ["O", 0.472, 0.2636, 0.7109], ["Zr", 0.3813, 0.2483, 0.7981], ["O", 0.7186, 0.6083, 0.7239], ["O", 0.3588, 0.6739, 0.9616], ["O", 0.8548, 0.6954, 0.9604], ["O", 0.2945, 0.0678, 0.9135], ["O", 0.4589, 0.4026, 0.768], ["Ti", 0.6971, 0.8939, 0.7525], ["Zr", 0.4902, 0.1573, 0.9358], ["O", 0.2589, 0.0132, 0.7854], ["O", 0.3244, 0.7567, 0.7215], ["Zr", 0.3003, 0.6571, 0.8172], ["O", 0.5661, 0.9236, 0.7705], ["O", 0.4893, 0.6866, 0.8365], ["Zr", 0.382, 0.9372, 0.7548], ["O", 0.9712, 0.8468, 0.7174], ["O", 0.6497, 0.7189, 0.7772], ["O", 0.99, 0.9901, 0.6645], ["Ti", 0.7759, 0.5001, 0.8243], ["O", 0.3428, 0.1816, 0.9645], ["Zr", 0.3424, 0.3311, 0.6927], ["O", 0.2572, 0.803, 0.8414], ["O", 0.4953, 0.0138, 0.9621], ["O", 0.7959, 0.9822, 0.7135], ["Zr", 0.1509, 0.5486, 0.7014]]}, "definitions": "The barrier for holes is the channel's valence edge less the insulator's, and that for electrons is the insulator's conduction edge less the channel's. By our own rule, the glass's valence edge passes over one filled level for every 20 anions, which in oxides usually puts it 0.2 to 0.7 eV under the highest, and with nitrogen can put it further. Its conduction edge passes over up to as many empty levels that are spread over fewer than ten atoms.", "run_times": ["r²SCAN and HSE06 on the channel's crystal (8 atoms): 8 s on 16 vCPUs (Intel Xeon).", "melt, quench and vibrations of the glass with PET-MAD, 6 runs (105 atoms): 2,204 to 2,506 s each on 4 vCPUs (AMD EPYC).", "r²SCAN relaxation of the glass in the DFT code, 6 runs (105 atoms): 229 to 558 s each on 16 vCPUs (AMD EPYC).", "levels of the glass in the DFT code, once with HSE06 and twice with dielectric-dependent PBE0, 6 runs (105 atoms): 241 to 384 s each on 16 vCPUs (AMD EPYC).", "melt and quench of the insulator on the channel with PET-MAD, 10 runs (270 atoms): 1,006 to 1,803 s each on 16 vCPUs (AMD EPYC, Intel Xeon).", "r²SCAN relaxation of the stack in the DFT code, 10 runs (366 atoms): 230 to 460 s each on 16 vCPUs (AMD EPYC, Intel Xeon)."]}